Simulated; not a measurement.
{"material": "amorphous Sb₅₀As₁₉S₃₁", "family": "infrared chalcogenide glasses", "design": {"base": "Sb", "second": "S", "second_percent": 31, "third": "As", "third_percent": 19, "fourth": null, "fourth_percent": 0}, "nominal_atomic_percent": {"As": 19.0, "S": 31.0, "Sb": 50.0}, "method": "One cell of this glass, which learned potentials quenched from the melt and DFT then relaxed. One cell's values scatter about the glass's. The melts were cooled under a load, which was chosen to bring six trial glasses near their measured densities. So fast a quench leaves more disorder than a real glass has, and the composition may really crystallise or unmix. VASP then calculated the cells in r²SCAN+rVV10 at one k-point, without spin. A learned potential proposes how the ions follow a strain or a field, and directions in which it slides are pinned. That can leave one cell's modulus a fifth too high. The moduli are Voigt's averages, an upper bound. Neighbours are counted within 0.4 Å of the sum of their covalent radii but not across four-membered rings, and their means are over the atoms. The mean bond length averages each kind of bond's median. The formation energy is from the elements' crystals and molecules, with no correction. The electrons' responses are plain r²SCAN's. The spectrum is of independent electrons on a finer mesh, with the empty bands raised by HSE06's shift. Tauc's line is fitted where α is 100,000 to 400,000 per cm. The index is at 1550 nm, from that spectrum alone. The index leaves out the defects' absorption, below the Tauc gap or under 0.25 eV in r²SCAN. A nearly gapless cell's index can be a fifth from the others'.", "check_against_measurements": {"summary": "Against measurements on chalcogenide films and glasses, this method's mean error, and its root-mean-square error in a change, were: density 3% low and 4% (32 cases, and 1 with no value); Young's modulus 14% low and 20% (32 cases); index 7% high and 11% (18 cases); dielectric constant κ 4% high and 24% (8 cases, and 2 with no value); Tauc gap 22% low and 29% (27 cases). Over amorphous materials of all sorts, they were 1% high and 2% for 50 bond lengths, and 1% high and 13% for 53 coordination numbers. Between like materials the Tauc gap did no better than predicting no change. There were too few cases to judge dielectric constant κ. No formation energy or thermal conductivity was compared.", "properties": {"density": {"bar": "met", "least_change_taken_as_resolved": "10%"}, "Young's modulus": {"bar": "missed, with an error in a change of 20%, against a bar of 13% and 44% for predicting no change", "least_change_taken_as_resolved": "22%"}, "refractive index": {"bar": "missed, with an error in a change of 11%, against a bar of 3.5% and 22% for predicting no change", "least_change_taken_as_resolved": "13%"}, "mean bond length": {"bar": "missed, with an error in a change of 2.7% among films, against a bar of 2% and 22% for predicting no change", "least_change_taken_as_resolved": "4%"}, "mean coordination number": {"bar": "missed, with an error in a change of 13% (15% among films), against a bar of 10% and 69% for predicting no change", "least_change_taken_as_resolved": "17%"}}, "failed": {"Tauc gap, between like materials": "an error in a change of 29%, against a bar of 9% and 24% for predicting no change"}}, "atoms_in_the_cell": {"As": 19, "S": 30, "Sb": 49}, "density_g_per_cm3": 4.961, "youngs_modulus_gpa": 28.505, "mean_coordination": 2.816, "mean_bond_length_angstrom": 2.639, "formation_energy_ev_per_atom": -0.033, "refractive_index": 4.297, "tauc_gap_ev": 0.673, "bulk_modulus_gpa": 19.674, "shear_modulus_gpa": 11.325, "hse06_gap_between_levels_at_gamma_ev": 0.68, "failures": ["It gave no response to a field. Its ε∞ was very uneven or far too large, as a level in the gap can make it, and is left out."], "structure_from_the_learned_potential": {"cubic_cell_side_angstrom": 13.928, "positions_angstrom": {"As": [[0.203, 1.117, 1.11], [7.551, 6.123, 0.149], [2.895, 13.192, 13.6], [7.858, 8.28, 12.777], [0.647, 13.921, 12.939], [1.205, 1.789, 11.349], [10.426, 13.218, 12.983], [11.323, 9.689, 8.351], [13.193, 11.272, 7.969], [2.323, 7.336, 2.312], [9.453, 11.149, 7.593], [1.07, 7.209, 0.2], [5.398, 0.759, 1.871], [12.436, 4.589, 10.385], [11.275, 1.446, 12.148], [1.541, 9.625, 13.791], [5.283, 6.518, 1.054], [7.216, 9.235, 2.504], [6.323, 9.743, 6.101]], "S": [[8.735, 10.717, 11.266], [8.645, 2.061, 4.057], [3.118, 11.625, 7.186], [1.114, 8.422, 5.663], [11.395, 2.871, 6.523], [6.155, 13.243, 7.619], [1.531, 6.84, 10.602], [0.43, 4.447, 2.025], [1.741, 12.244, 10.461], [0.321, 1.693, 4.431], [6.238, 6.012, 4.786], [9.502, 7.815, 5.437], [12.696, 9.517, 2.103], [5.318, 4.112, 11.751], [2.784, 3.912, 9.041], [5.995, 2.532, 8.98], [6.251, 12.377, 13.288], [12.167, 6.215, 6.948], [8.711, 4.796, 7.586], [7.749, 12.806, 4.529], [3.357, 2.996, 0.136], [3.459, 1.682, 6.3], [8.672, 7.946, 9.241], [2.345, 4.895, 5.101], [5.441, 6.253, 8.625], [4.11, 10.863, 2.526], [4.722, 7.714, 11.497], [5.114, 12.542, 10.447], [10.764, 5.125, 13.839], [0.723, 0.539, 7.779]], "Sb": [[11.197, 1.975, 4.241], [5.495, 4.26, 3.18], [9.0, 2.639, 11.48], [10.926, 12.206, 2.757], [9.326, 9.599, 0.575], [3.516, 9.695, 8.681], [8.545, 10.317, 4.654], [3.224, 13.147, 2.383], [7.539, 10.139, 9.187], [13.109, 1.31, 9.647], [5.46, 12.25, 5.419], [13.725, 12.709, 2.279], [7.0, 12.517, 1.794], [10.121, 5.317, 11.513], [5.156, 8.179, 4.191], [12.044, 2.846, 0.39], [0.822, 10.02, 9.74], [1.652, 9.908, 2.54], [5.406, 8.878, 13.627], [3.606, 11.225, 11.883], [3.566, 13.513, 8.766], [11.828, 8.453, 5.997], [7.327, 1.511, 7.174], [11.568, 8.415, 12.637], [8.322, 3.94, 2.47], [11.22, 13.276, 5.395], [8.383, 13.158, 11.243], [1.457, 5.864, 8.33], [12.265, 12.523, 10.143], [6.505, 6.08, 10.894], [5.156, 0.721, 13.109], [4.696, 3.981, 7.495], [3.648, 5.296, 13.108], [5.543, 1.767, 4.845], [8.941, 7.229, 2.217], [9.289, 0.29, 1.24], [12.44, 7.152, 1.11], [7.611, 6.991, 7.231], [0.622, 6.289, 4.091], [9.966, 13.503, 8.761], [3.166, 7.627, 6.705], [13.023, 10.66, 13.791], [2.119, 2.769, 2.306], [7.649, 2.443, 0.069], [0.196, 13.248, 5.157], [10.374, 5.013, 5.768], [0.101, 4.0, 12.482], [1.133, 2.753, 6.541], [13.039, 7.22, 10.275]]}}, "structure_relaxed_by_dft": {"cubic_cell_side_angstrom": 14.087, "positions_angstrom": {"As": [[0.2, 1.124, 1.023], [7.668, 6.265, 0.188], [2.976, 13.341, 13.645], [7.872, 8.469, 12.981], [0.705, 14.061, 13.039], [1.235, 1.822, 11.478], [10.515, 13.383, 12.981], [11.462, 9.802, 8.607], [13.346, 11.367, 8.062], [2.338, 7.371, 2.233], [9.655, 11.223, 7.666], [0.904, 7.366, 0.158], [5.464, 0.632, 1.856], [12.791, 4.722, 10.544], [11.409, 1.506, 12.28], [1.453, 9.762, 13.94], [5.397, 6.607, 1.121], [7.061, 9.263, 2.616], [6.399, 9.866, 6.117]], "S": [[8.904, 10.855, 11.342], [8.714, 2.092, 4.0], [3.167, 11.57, 7.279], [1.308, 8.434, 5.724], [11.421, 2.906, 6.565], [6.198, 13.31, 7.591], [1.871, 6.941, 10.766], [0.383, 4.437, 2.133], [1.809, 12.357, 10.501], [0.229, 1.755, 4.52], [6.38, 6.074, 4.854], [9.583, 7.978, 5.657], [12.769, 9.782, 2.186], [5.368, 4.177, 12.007], [2.728, 3.89, 9.095], [6.052, 2.398, 9.066], [6.355, 12.55, 13.295], [12.242, 6.256, 7.151], [8.773, 4.856, 7.678], [7.695, 12.89, 4.432], [3.686, 3.102, 0.501], [3.443, 1.647, 6.389], [8.701, 8.029, 9.363], [2.538, 4.937, 5.06], [5.581, 6.156, 8.822], [4.123, 10.963, 2.457], [4.861, 7.76, 11.684], [5.183, 12.619, 10.514], [10.943, 5.196, 13.996], [0.679, 0.651, 7.836]], "Sb": [[11.26, 2.125, 4.232], [5.517, 4.385, 3.256], [9.191, 2.742, 11.565], [11.064, 12.578, 2.567], [9.381, 9.804, 0.59], [3.407, 9.658, 8.845], [8.573, 10.443, 4.607], [3.214, 13.239, 2.227], [7.686, 10.278, 9.263], [13.265, 1.394, 9.762], [5.446, 12.338, 5.384], [13.974, 12.93, 2.307], [7.064, 12.559, 1.635], [10.41, 5.395, 11.638], [5.182, 8.242, 4.308], [12.195, 2.947, 0.382], [0.742, 10.084, 9.877], [1.744, 9.93, 2.566], [5.366, 8.934, 13.861], [3.626, 11.325, 11.928], [3.648, 13.515, 8.787], [11.908, 8.528, 6.25], [7.317, 1.461, 7.175], [11.543, 8.684, 12.908], [8.371, 4.005, 2.458], [11.254, 13.528, 5.281], [8.525, 13.316, 11.201], [1.474, 5.991, 8.57], [12.524, 12.703, 10.234], [6.623, 6.122, 11.119], [5.261, 0.735, 13.253], [4.744, 3.947, 7.67], [3.702, 5.304, 13.412], [5.46, 1.802, 4.888], [8.939, 7.447, 2.252], [9.309, 0.261, 1.075], [12.499, 7.449, 1.209], [7.651, 7.043, 7.347], [0.768, 6.362, 4.168], [10.224, 13.593, 8.786], [3.289, 7.528, 6.85], [13.094, 10.891, 14.033], [2.024, 2.731, 2.418], [7.785, 2.501, 14.083], [0.101, 13.46, 5.208], [10.469, 5.102, 5.9], [0.174, 3.997, 12.69], [1.185, 2.831, 6.618], [13.5, 7.357, 10.794]]}}, "run_times": ["melt and quench on a learned NEP in LAMMPS, and an anneal on PET-MAD-S 1.6, 6 runs (98 to 102 atoms): 950 to 1,001 s each on 4 vCPUs (AMD EPYC).", "r²SCAN+rVV10 relaxation in VASP, 6 runs (98 to 102 atoms): 393 to 1,028 s each on 16 vCPUs (AMD EPYC, Intel Xeon).", "r²SCAN response to a field in VASP, 3 runs (98 to 102 atoms): 2,109 to 3,022 s each on 16 vCPUs (Intel Xeon).", "r²SCAN+rVV10 force constants in VASP, 3 runs (98 to 102 atoms): 385 to 473 s each on 16 vCPUs (AMD EPYC, Intel Xeon).", "r²SCAN+rVV10 elastic constants in VASP, 6 runs (98 to 102 atoms): 573 to 979 s each on 16 vCPUs (AMD EPYC, Intel Xeon).", "HSE06 levels in VASP, 4 runs (98 to 102 atoms): 168 to 199 s each on 16 vCPUs (AMD EPYC, Intel Xeon).", "r²SCAN optical spectrum in VASP, 4 runs (98 to 102 atoms): 369 to 758 s each on 16 vCPUs (AMD EPYC, Intel Xeon).", "r²SCAN response to a field in VASP, with no result: 4,684 s on 16 vCPUs (Intel Xeon)."]}